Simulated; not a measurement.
{"formula": "AgInGeS4", "space_group": "I-4", "property": "Pockels effect", "method": {"name": "r²SCAN perturbation theory for χ⁽²⁾, the Raman tensors and the Born charges, and r²SCAN+rVV10 finite displacements for the vibrations at Γ, in a clamped cell at 0 K and at low optical frequency", "program": "The DFT code, with our own scripts for combining those by Veithen, Gonze and Ghosez's formula", "known_error": "In our tests on ten bulk crystals with gaps over 1.5 eV in r²SCAN, a main entry was typically 16% from the measured one and 0.6 to 1.3 times it, but three or four times off against films of AlN and GaN, and other entries were rougher."}, "notes": ["r is in Voigt's notation, with x, y and z along a, b and c. Symmetry gives the entries that aren't listed, and all change sign in the inverted crystal.", "Each largest value is over all polarisations of the light and directions of the field. The field's sense, which isn't given, is the one that makes r positive, and its parts' signs follow that.", "A field E changes the refractive index n by −n³rE/2.", "The remaining notes are on the crystal's structure and ground state.", "r²SCAN+rVV10 puts Cu's and Ag's filled d levels too high, so such a compound's gap is typically 0.6 to 1.1 eV too narrow, and can close."], "structure": {"cell": {"a": 5.84, "c": 9.918}, "sites": [["Ag", "2a", 0, 0, 0], ["In", "2b", 0, 0, 0.5], ["Ge", "2c", 0, 0.5, 0.25], ["S", "8g", 0.232, 0.2601, 0.3579]], "relaxed_in": "r²SCAN+rVV10", "starting_structure": "a calculated one from the Alexandria database"}, "values": {"largest_r_pm_per_V": 5.53, "largest_n3r_pm_per_V": 76.4, "largest_n3r_over_the_permittivity_along_the_field_pm_per_V": 8.65, "of_the_largest_r": {"light_polarised": "at θ = 49° from z and φ = −30° from x", "field": "at θ = 68° from z and φ = −38° from x", "electrons_part_pm_per_V": 3.15, "ions_part_pm_per_V": 2.38, "clamped_permittivity_along_the_field": 8.82, "vibrations_that_give_most": [{"frequency_cm-1": 52, "part_pm_per_V": 1.4, "kinetic_energy": "53% on Ag and 31% on S"}, {"frequency_cm-1": 106, "part_pm_per_V": 0.61, "kinetic_energy": "43% on In, 25% on S and 24% on Ge"}]}, "r_pm_per_V": {"r41": 4.8, "r63": 3.14, "r51": -1.96, "r13": -1.79}, "electrons_parts_pm_per_V": {"r41": 2.11, "r63": 2.11, "r51": -2.14, "r13": -2.14}, "ions_parts_pm_per_V": {"r41": 2.69, "r63": 1.03, "r51": 0.18, "r13": 0.34}, "refractive_indices_for_light_polarised": {"across c": 2.399, "along c": 2.398}}, "ground_state": {"method": "r²SCAN+rVV10", "program": "dft", "energy_above_hull_meV_per_atom": 4, "magnetic_order": "none"}, "notes_on_the_results": {"notes": ["The electrons' response keeps r²SCAN's own gap, which is about 2.1 eV on its k-mesh, though a mesh can miss the band edges. The cell is clamped, as above its acoustic resonances, so the part that a piezoelectric strain adds is left out.", "The product n³r is largest for about the same light and field as r.", "The ratio of n³r to the clamped permittivity along the field is largest for about the same light and field as r."]}, "run_times": {"this_property": ["r²SCAN DFPT Raman tensors and χ⁽²⁾ with their ground state (7 atoms, 4×4×4 k-mesh, 7×7×7 k-mesh for the density and further k-points of its own for the field's response): 2.8 min on 16 vCPUs (Intel Xeon).", "r²SCAN+rVV10 finite-difference Γ-point phonons with their ground state (7 atoms, 5×5×5 k-mesh): 76 s on 16 vCPUs (Intel Xeon).", "r²SCAN DFPT permittivity and Born charges with their ground state (7 atoms, 5×5×5 k-mesh, further k-points of its own for the field's response): 15 s on 16 vCPUs (AMD EPYC).", "Together these used 68 vCPU-minutes."]}}